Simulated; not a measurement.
{"formula": "Ca3Ga3SbSi2O14", "space_group": "P321", "property": "effective masses", "method": {"name": "r²SCAN without spin–orbit coupling or phonons, as the bare bands' conductivity masses, averaged over each edge's carriers at 300 K", "program": "The DFT code and BoltzTraP2 26.3.1"}, "notes": ["A carrier's mass is the harmonic mean over directions.", "The distance to the next band is the least at one k-point, among the states within 0.1 eV of the edge.", "Coordinates of k are in the reciprocal axes of the conventional cell.", "The remaining notes are on the crystal's structure and ground state.", "The gap in r²SCAN is typically 20 to 30% too narrow, by our tests."], "caution": "Some of these results are doubtful; see the notes after them.", "structure": {"cell": {"a": 8.099, "c": 4.994}, "sites": [["Ca", "3e", 0.4265, 0, 0], ["Ga", "3f", 0.7467, 0, 0.5], ["Sb", "1a", 0, 0, 0], ["Si", "2d", "1/3", "2/3", 0.4512], ["O", "2d", "1/3", "2/3", 0.7712], ["O", "6g", 0.0857, 0.2256, 0.7661], ["O", "6g", 0.156, 0.68, 0.3128]], "relaxed_in": "r²SCAN", "starting_structure": "a calculated one from the Materials Cloud three-dimensional crystals database, as copied in the data set Massive Atomic Diversity"}, "values": {"electron_mass_mₑ": 0.47, "electron_masses_by_direction_mₑ": {"in the ab plane": 0.48, "along c": 0.47}, "electron_density_of_states_mass_mₑ": 0.46, "effective_density_of_conduction_states_at_300_K_per_cm3": 7.9e+18, "conduction_bottom_at": "Γ", "distance_to_the_next_conduction_band_eV": 2.42, "hole_mass_mₑ": 9.6, "hole_masses_by_direction_mₑ": {"in the ab plane": 12, "along c": 7.2}, "hole_density_of_states_mass_mₑ": 18, "effective_density_of_valence_states_at_300_K_per_cm3": 1.8e+21, "valence_top_at": "near k = (0.17, 0, 0.47)", "distance_to_the_next_valence_band_eV": 0.0}, "ground_state": {"method": "r²SCAN", "program": "dft", "energy_above_hull_meV_per_atom": 0, "magnetic_order": "none"}, "notes_on_the_results": {"notes": ["HSE06 puts the valence top at A, so the holes' masses may differ from these."], "on_the_method": {"known_error": "We have no test on bands as narrow as its holes', whose masses depend strongly on the functional, and whose real carriers often hop as small polarons, while in our tests the electrons' masses of 12 semiconductors were 8% off HSE06's."}}, "run_times": {"this_property": ["r²SCAN single point with band energies, 5 runs (23 atoms, 36 k-points): from 14 s (bands at 31 k-points) to 1.7 min (bands at 320 k-points) on 16 vCPUs, summing to 4.7 min.", "r²SCAN single point with band energies (23 atoms, 36 k-points, bands at 1 k-point): 11 s on 4 vCPUs (AMD EPYC).", "BoltzTraP2, band interpolation and Boltzmann transport (23 atoms, 8 bands, 280 irreducible k-points): 5 s on 4 vCPUs (Intel Xeon).", "Together these used 77 vCPU-minutes."]}}